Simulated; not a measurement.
{"formula": "Cs4Sb2Se5", "space_group": "Cm", "property": "Mössbauer parameters", "of": {"nucleus": "121Sb"}, "method": {"name": "r²SCAN+rVV10", "program": "dft", "known_error": "In our tests its isomer shifts missed 16 measured ones by 0.5 mm/s on average, and its quadrupole couplings missed 83 measured ones of various elements, three of them Sb's, by 10% in the median."}, "notes": ["The parameters are for atoms at rest. Velocities are for the γ ray of 37.13 keV. The coupling is eQVzz, for the ground level's tabulated quadrupole moment Q of −543 mb (Stone, IAEA, INDC(NDS)-0833, 2021). A site's number counts its element's sites in the structure's order.", "The isomer shift is against InSb, from the density at the nucleus by a straight line that is fitted to the measured shifts of 16 sites. In our tests that line put InSb itself at +0.47 mm/s, and not at zero. How well it ranks similar crystals hasn't been tested.", "Spin–orbit coupling is left out, which can move the gradients at and beside Sb. In our tests it moved some heavy elements' by next to nothing, and Bi's in Bi₂Se₃ by over half.", "The remaining notes are on the crystal's structure and ground state.", "The gap in r²SCAN+rVV10 is typically 20 to 30% too narrow, by our tests."], "values": {"sites": {"Sb1": {"isomer_shift_mm_per_s": -2.63, "quadrupole_coupling_mm_per_s": 11.69, "Vzz_1e21_V_per_m2": -26.7, "asymmetry": 0.47, "Vzz_axis": "at 56° to its shortest bond (to Se)"}, "Sb2": {"isomer_shift_mm_per_s": -2.31, "quadrupole_coupling_mm_per_s": 11.41, "Vzz_1e21_V_per_m2": -26.0, "asymmetry": 0.55, "Vzz_axis": "at 57° to its shortest bond (to Se)"}}, "mean_isomer_shift_mm_per_s": -2.47}, "structure": {"cell": {"a": 11.521, "b": 8.414, "c": 9.991, "beta": 106.46}, "sites": [["Cs", "2a", 0, 0, 0], ["Cs", "2a", 0.1035, 0, 0.5798], ["Cs", "2a", 0.3427, 0, 0.3498], ["Cs", "2a", 0.6642, 0, 0.6306], ["Sb", "2a", 0.4352, 0, 0.8755], ["Sb", "2a", 0.7078, 0, 0.2566], ["Se", "2a", 0.6732, 0, 0.9854], ["Se", "4b", 0.0817, 0.2662, 0.2914], ["Se", "4b", 0.4112, 0.2261, 0.7023]], "relaxed_in": "r²SCAN+rVV10", "starting_structure": "a calculated one from the Alexandria database"}, "ground_state": {"method": "r²SCAN+rVV10", "program": "dft", "energy_above_hull_meV_per_atom": 31, "magnetic_order": "none"}, "notes_on_the_results": {"notes": ["By Löwdin's projections, Sb1's valence shell holds 1.73 s and 2.68 p electrons, of which the p orbital along the axis of Vzz holds 1.10 electrons, and the two across it 0.79 each on average; Sb2's valence shell holds 1.71 s and 2.70 p electrons, of which the p orbital along the axis of Vzz holds 1.11 electrons, and the two across it 0.80 each on average. These counts move charge from anions to cations, so they compare only between sites with like neighbours, and to about 0.03 electron. In our tests such counts followed large changes of a gradient, but not always those of about 10%. In a few test crystals an s electron was worth about −19 mm/s of shift, and a p electron +1."]}, "run_times": {"this_property": ["r²SCAN+rVV10 single point with electric field gradients (11 atoms, 96 k-points): 12 s on 16 vCPUs (AMD EPYC).", "r²SCAN+rVV10 single point (11 atoms, 96 k-points): 39 s on 16 vCPUs (Intel Xeon).", "Together these used 14 vCPU-minutes."]}}